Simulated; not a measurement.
{"formula": "BaGeTeO6", "space_group": "P-31c", "property": "elastic stiffness", "method": {"name": "r²SCAN, from the stresses under strains of about 1% with the atoms relaxed, at 0 K", "program": "dft", "known_error": "In our tests of r²SCAN on semiconductors and insulators without moments, the bulk modulus was typically 6% from the measured one (167 crystals), and the shear modulus 4%, mostly too high (57)."}, "notes": ["The constants are the independent ones, in Voigt's notation, with x along a and y in the plane of a and b.", "The first three moduli are a polycrystal's, as Hill's means of Reuss's and Voigt's bounds, and they give the sound speeds and the Debye temperature. The hydrostatic bulk modulus is a single crystal's, in the limit of zero pressure. The minimum conductivity is Cahill's estimate of what vibrations alone would carry in the same solid fully disordered, at high temperature, and isn't the crystal's.", "An elastically stable crystal can still have unstable vibrations.", "The values leave out spin–orbit coupling.", "The remaining notes are on the crystal's structure and ground state.", "The gap in r²SCAN is typically 20 to 30% too narrow, by our tests."], "values": {"bulk_modulus_GPa": 106, "shear_modulus_GPa": 49.4, "young_modulus_GPa": 128, "poisson_ratio": 0.3, "elastically_stable": true, "elastic_constants_GPa": {"C11": 233, "C12": 99.6, "C13": 53.8, "C33": 133, "C44": 38.2, "C15": 18.6}, "density_g_per_cm3": 5.44, "hydrostatic_bulk_modulus_GPa": 100, "bulk_modulus_bounds_GPa": [100, 112], "shear_modulus_bounds_GPa": [44.2, 54.7], "universal_anisotropy_index": 1.3, "bulk_over_shear_modulus": 2.15, "young_moduli_along_x_y_z_GPa": [164, 164, 115], "linear_compressibilities_along_x_y_z_per_TPa": [2.06, 2.06, 5.87], "longitudinal_sound_speed_km_per_s": 5.62, "transverse_sound_speed_km_per_s": 3.01, "mean_sound_speed_km_per_s": 3.37, "debye_temperature_K": 409, "minimum_lattice_thermal_conductivity_W_per_m_K": 1.1}, "structure": {"cell": {"a": 5.11, "c": 11.698}, "sites": [["Ba", "2b", 0, 0, 0], ["Ge", "2c", "1/3", "2/3", 0.25], ["Te", "2d", "2/3", "1/3", 0.25], ["O", "12i", 0.0039, 0.3886, 0.1572]], "relaxed_in": "r²SCAN", "starting_structure": "a calculated one from the Alexandria database"}, "ground_state": {"method": "r²SCAN", "program": "dft", "energy_above_hull_meV_per_atom": 0, "magnetic_order": "none"}, "run_times": {"this_property": ["r²SCAN relaxation in a fixed cell for the elastic constants, 5 runs (18 atoms, 75 k-points): from 3 s (1 step) to 21 s (6 steps) on 16 vCPUs, summing to 49 s."]}}